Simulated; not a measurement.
{"formula": "MnFe6Co5", "space_group": "Cmmm", "property": "magnetic ground state among collinear orders", "method": {"name": "r²SCAN", "program": "dft", "known_error": "On metals of V to Ni other than oxides and halides in our tests, it told rightly whether a magnet has a net moment or is an antiferromagnet in 82 of 96, made strong magnets' net moments 14% too large on average, and gave moments to 13 of 22 that have no magnetic order. Its competing phases and elements may have used any of our builds. Put on one zero, their energies agreed within 0.13 meV per atom in nine of ten, but about one magnetic run in fifty ended in another state."}, "notes": ["The moments are spins alone, and a site's is that within a sphere whose radius is about 0.4 of its atom's shortest bond.", "A label such as Fe1 counts that element's sites, in the structure's order.", "Moments that are too large can reverse the polarisation's sign, as they do in iron.", "r²SCAN puts the magnetic metals Cr, Fe and Co too low in energy beside many of their compounds, so one that has been made can seem unstable, most of all where that element is among its competing phases.", "In our tests r²SCAN made most magnetic metals' net moments too large, a few by over half. A weak moment can be several times too large, and even a large one may not be real."], "caution": "Some of these results are doubtful; see the notes after them.", "values": {"magnetic_order": "ferromagnetic", "kind_of_order_is_decided_in_this_method": true, "net_moment_μB_per_formula_unit": 29.34, "magnetisation_T": 2.47, "site_moments_μB": {"Mn": 3.08, "Fe1": 2.96, "Fe2": 3.01, "Co1": 1.97, "Co2": 1.96, "Co3": 1.92}, "spin_polarisation_at_fermi_level_percent": -45, "list_of_orders": [{"order": "parallel spins", "energy_meV_per_magnetic_atom": 0}, {"order": "Fe and Co opposed to Mn (spins opposed in none of the Co3–Fe2 pairs at 2.43 Å, none of the Co1–Fe1 pairs at 2.45 Å and all of the Fe1–Mn pairs at 2.48 Å)", "energy_meV_per_magnetic_atom": 61}, {"order": "spins opposed in none of the Co3–Fe2 pairs at 2.43 Å, all of the Co1–Fe1 pairs at 2.45 Å and none of the Fe1–Mn pairs at 2.48 Å", "energy_meV_per_magnetic_atom": 146}, {"order": "spins opposed in all of the Co3–Fe2 pairs at 2.43 Å, none of the Co1–Fe1 pairs at 2.45 Å and none of the Fe1–Mn pairs at 2.48 Å", "energy_meV_per_magnetic_atom": 180}]}, "structure": {"cell": {"a": 4.027, "b": 12.09, "c": 5.694}, "sites": [["Mn", "2a", 0, 0, 0], ["Fe", "4l", 0, 0.5, 0.2558], ["Fe", "8n", 0, 0.169, 0.2528], ["Co", "2d", 0, 0, 0.5], ["Co", "4i", 0, 0.3345, 0], ["Co", "4j", 0, 0.3331, 0.5]], "relaxed_in": "r²SCAN", "starting_structure": "a calculated one from the Alexandria database"}, "ground_state": {"method": "r²SCAN", "program": "dft", "energy_above_hull_meV_per_atom": 62}, "notes_on_the_results": {"notes": ["By their coarse meshes of k-points, the list's energies can be several meV off.", "The polarisation is averaged over about 0.1 eV, and is negative since it favours the minority spin.", "This is the lowest state found from 46 collinear starts. The list's distances and energies, per Mn or Fe or Co atom, are from rougher runs with fewer k-points, on the structure relaxed from parallel spins. With the two compared states relaxed and with the full k-points, the best other state lies 58 meV per Mn or Fe or Co atom higher. The list leaves out further states, from +209 up."]}}